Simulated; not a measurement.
{"material": "AlN with Mg on 16.7% of the cation sites and Zr on 16.7% of the cation sites, as a (0001) film at -2% biaxial strain", "wanted": "its permittivity, stiffness and piezoelectric constants", "series": ["AlN with 8 Mg on cation sites and 8 X on cation sites, in a cell of 48 formula units, as a film at -2% strain: the element X changes", "AlN with n Mg on cation sites and n Zr on cation sites, in a cell of 48 formula units, as a film at -2% strain: the number n changes", "AlN with 8 Mg on cation sites and 8 Zr on cation sites, in a cell of 48 formula units, as a film: the strain changes", "AlN with 8 X on cation sites and 8 Zr on cation sites, in a cell of 48 formula units, as a film at -2% strain: the element X changes"], "method": "Plane-wave PAW DFT in our DFT code, at 0 K, in a neutral periodic cell of 48 formula units, Al32Mg8Zr8N48, with a smooth cutoff centred at 570 eV (510 in HSE06). Structures were searched with the learned potential PET-MAD, and relaxed on the forces of r²SCAN+rVV10. The cations are in one fixed quasi-random arrangement. The film is a bulk cell with no surfaces, whose plane is held at this strain from the same composition's stress-free wurtzite phase (positive is tensile). Its height is free. Values in r²SCAN, PBEsol and LDA are each relaxed again in that functional, on its own lattice. Gaps are between the last filled and the first empty level on four k-points that include Γ, after a search for lower electronic states, and HSE06's are on the r²SCAN+rVV10 structures. Optical permittivities and Born charges are by perturbation theory, on k-points that our DFT code refines. The ions' harmonic response, the stiffness and the Berry phases are by finite differences on the k-point (¼, ¼, ¼).", "definitions": "Permittivities are relative and at fixed strain, stiffnesses are at fixed field, and piezoelectric constants are the proper ones. All are those of one domain, with no part from moving walls, hopping defects or a change of phase. Axis 3 is c, from a cation to the anion that it bonds along c, and the tensors are averaged about it. d33f = e33/C33 and e31f = e31 − e33·C13/C33 are a clamped film's, kt² = e33²/(e33² + ε₀·ε33·C33), and the sound speed is the longitudinal one at open circuit. Stiffnesses are the slopes of the stress in the strained state, and C13 is that of σ3. The effective polar frequency is that at which one vibration with all the Born charges' strength would give the ions' part of the permittivity. The shifts are means along axis 3, for a field or a strain along it, and linearity is tested only there. Coordinations are Hoppe's effective ones.", "known_errors": ["Mean errors of r²SCAN+rVV10 against measurements at room temperature, with marks that were set beforehand: undoped wurtzites' stiffness, 5% on 15 values (mark 10%); undoped wurtzites' piezoelectric constants, 17% on 6 values (mark 20%); undoped wurtzites' static permittivity, 8% on 5 values (mark 15%); AlScN's stiffness, 5% on 14 values (mark 10%) and 8% on 6 changes with doping (mark 50%); AlScN's piezoelectric constants e, 10% on 11 values (mark 20%) and 22% on 2 changes with doping (mark 50%); AlScN's piezoelectric constants d, 13% on 7 values (mark 30%); d33 in wurtzite alloys other than AlScN, 57% on 4 values (mark 30%), which misses; their gain in d33, 37% on 6 changes with doping (mark 50%); AlN alloys' coupling, 36% on 7 values (mark 30%) and 65% on 2 changes with doping (mark 50%), which misses; AlN alloys' sound speed, 6% on 5 values (mark 7%) and 20% on 3 changes with doping (mark 50%); AlN alloys' static permittivity, 19% on 8 values (mark 20%); wurtzites' optical permittivity, 12% on 11 values (mark 10%) and 37% on 5 changes with doping (mark 50%), which misses.", "For AlN and its alloys alone, the sizes were off by these amounts: static permittivity −35 to +15% (9 values); constants e −13 to +24% (14 values); constants d −22 to +28% (9 values); coupling −4 to +94% (7 values); stiffness −16 to +14% (19 values); optical permittivity −6 to −3% (3 values).", "Most alloys' measured values are films' or resonators', and laboratories differ by up to about half, so that error may not all be the method's. Strained films, GaN's piezoelectric constants and hosts other than AlN, GaN and ZnO weren't checked against measurements.", "Against denser k-meshes, in three alloys, the semilocal permittivities, stiffnesses and e33 moved by 0.2% at most, and the shears' e by under 2%.", "In 8 polar cells VASP, along our DFT code's patterns of shifts, differed on average by 12.6% in the ions' part of ε33, 1.2% in e33 and 0.3% in C33.", "In 12 nitride alloys, the standard deviation between two or three quasi-random arrangements was 0 to 8% in e33, 1 to 12% in d33f and 0 to 5% in ε33."], "phases": {"wurtzite": {"static_permittivity_33": {"r²SCAN+rVV10": 11.88, "r²SCAN": 11.88, "PBEsol": 12.69, "LDA": 12.52}, "static_permittivity_11": {"r²SCAN+rVV10": 9.33, "r²SCAN": 9.33, "PBEsol": 9.95, "LDA": 9.79}, "optical_permittivity_33": {"r²SCAN+rVV10": 5.14, "r²SCAN": 5.11, "PBEsol": 5.65, "LDA": 5.57}, "optical_permittivity_11": {"r²SCAN+rVV10": 4.93, "r²SCAN": 4.9, "PBEsol": 5.39, "LDA": 5.33}, "e33_C_per_m2": {"r²SCAN+rVV10": 1.8, "r²SCAN": 1.74, "PBEsol": 1.89, "LDA": 1.99}, "e31_C_per_m2": {"r²SCAN+rVV10": -0.75, "r²SCAN": -0.73, "PBEsol": -0.75, "LDA": -0.78}, "e15_C_per_m2": {"r²SCAN+rVV10": -0.48, "r²SCAN": -0.46, "PBEsol": -0.49, "LDA": -0.52}, "d33f_pm_per_V": {"r²SCAN+rVV10": 6.36, "r²SCAN": 6.12, "PBEsol": 7.28, "LDA": 7.35}, "e31f_C_per_m2": {"r²SCAN+rVV10": -1.54, "r²SCAN": -1.47, "PBEsol": -1.63, "LDA": -1.73}, "thickness_coupling_kt2_percent": {"r²SCAN+rVV10": 9.8, "r²SCAN": 9.2, "PBEsol": 10.9, "LDA": 11.6}, "C33_GPa": {"r²SCAN+rVV10": 284, "r²SCAN": 284, "PBEsol": 259, "LDA": 270}, "C11_GPa": {"r²SCAN+rVV10": 324, "r²SCAN": 324, "PBEsol": 302, "LDA": 314}, "C12_GPa": {"r²SCAN+rVV10": 155, "r²SCAN": 152, "PBEsol": 149, "LDA": 157}, "C13_GPa": {"r²SCAN+rVV10": 124, "r²SCAN": 121, "PBEsol": 121, "LDA": 129}, "C44_GPa": {"r²SCAN+rVV10": 84, "r²SCAN": 85, "PBEsol": 77, "LDA": 80}, "sound_speed_along_c_km_per_s": {"r²SCAN+rVV10": 9.12, "r²SCAN": 9.1, "PBEsol": 8.79, "LDA": 8.9}, "gap_eV": {"r²SCAN+rVV10": 2.44, "r²SCAN": 2.45, "PBEsol": 2.06, "LDA": 2.04, "HSE06": 3.22}, "lattice_constants_A": {"r²SCAN+rVV10": [3.178, 5.137], "r²SCAN": [3.182, 5.147], "PBEsol": [3.186, 5.14], "LDA": [3.162, 5.093]}, "what_explains_them_in_r²SCAN+rVV10": {"c_over_a": 1.616, "mean_u": 0.3817, "least_and_most_buckling_of_a_column_A": [0.4, 0.71], "volume_per_cation_site_A3": 22.47, "density_g_per_cm3": 3.788, "by_element": {"Al": {"coordination": 3.9, "bond_A": 1.888, "bader_charge_e": 2.5, "born_charge_11_33_e": [2.61, 2.72], "shift_against_N_pm_per_MV_per_cm": 0.23, "shift_against_N_pm_per_percent_of_strain": 0.75}, "Mg": {"coordination": 3.9, "bond_A": 2.043, "bader_charge_e": 1.69, "born_charge_11_33_e": [1.85, 2.0], "shift_against_N_pm_per_MV_per_cm": 0.28, "shift_against_N_pm_per_percent_of_strain": 1.26}, "Zr": {"coordination": 3.9, "bond_A": 2.048, "bader_charge_e": 2.27, "born_charge_11_33_e": [3.89, 4.11], "shift_against_N_pm_per_MV_per_cm": 0.45, "shift_against_N_pm_per_percent_of_strain": 2.38}, "N": {"coordination": 3.8, "bond_A": 1.927, "bader_charge_e": -2.32, "born_charge_11_33_e": [-2.69, -2.83]}}, "mean_stress_in_the_plane_GPa": -6.9, "effective_polar_frequency_11_33_per_cm": [613, 519], "ions'_part_of_the_permittivity_33": {"linear": 6.74, "between fields of ±1 MV/cm": 6.73}, "with_the_ions_clamped": {"e33_C_per_m2": -0.6, "C33_GPa": 421}, "ions'_part_of_e33_C_per_m2": {"linear": 2.4, "between strains of ±0.5%": 2.41}}}}, "changes": {"from": "AlN with Mg on 16.7% of the cation sites and Zr on 16.7% of the cation sites, as a (0001) film at 0% biaxial strain", "the wurtzite phase's static permittivity along c": {"r²SCAN+rVV10": -0.91, "r²SCAN": -0.9, "PBEsol": -1.06, "LDA": -1.02, "methods_agree_on_the_sign": "yes"}, "the wurtzite phase's e33, in C/m²": {"r²SCAN+rVV10": -0.57, "r²SCAN": -0.55, "PBEsol": -0.6, "LDA": -0.63, "methods_agree_on_the_sign": "yes"}, "the wurtzite phase's d33 with its plane clamped, in pm/V": {"r²SCAN+rVV10": -3.81, "r²SCAN": -3.66, "PBEsol": -4.69, "LDA": -4.77, "methods_agree_on_the_sign": "yes"}, "the wurtzite phase's thickness coupling kt², in %": {"r²SCAN+rVV10": -7.7, "r²SCAN": -7.3, "PBEsol": -8.8, "LDA": -9.3, "methods_agree_on_the_sign": "yes"}, "the wurtzite phase's C33, in GPa": {"r²SCAN+rVV10": 51, "r²SCAN": 50, "PBEsol": 51, "LDA": 54, "methods_agree_on_the_sign": "yes"}}, "r²SCAN+rVV10_structure_of_the_wurtzite_phase": {"cell_A": [[9.535, 0.0, 0.0], [0.0, 11.01, 0.0], [0.0, 0.0, 10.273]], "fractional_positions": {"Al": "0.9934 0.0101 0.9970; 0.1671 0.2416 0.0000; 0.0027 0.1609 0.2480; 0.9939 0.0072 0.5013; 0.1599 0.2489 0.5029; 0.9990 0.1685 0.7486; 0.1662 0.4091 0.7476; 0.9966 0.6740 0.2614; 0.1617 0.9301 0.2512; 0.9957 0.4977 0.5163; 0.9880 0.6669 0.7478; 0.1647 0.9313 0.7514; 0.3292 0.1667 0.2562; 0.5043 0.4042 0.2525; 0.5078 0.2450 0.5027; 0.3365 0.4928 0.0042; 0.5046 0.7535 0.9899; 0.5043 0.9278 0.2564; 0.5125 0.7575 0.5091; 0.4993 0.9142 0.7467; 0.8313 0.2399 0.9915; 0.6684 0.1566 0.2559; 0.6704 0.9974 0.5013; 0.8334 0.2440 0.5073; 0.6687 0.1608 0.7413; 0.8265 0.4108 0.7461; 0.6589 0.5007 0.9901; 0.8354 0.9244 0.2547; 0.6732 0.5001 0.5133; 0.8318 0.7559 0.5076; 0.6689 0.6685 0.7514; 0.8358 0.9213 0.7505", "Mg": "0.1660 0.4060 0.2515; 0.3401 0.0003 0.0023; 0.3396 0.0075 0.4927; 0.3329 0.1608 0.7382; 0.5030 0.4132 0.7465; 0.3415 0.6661 0.7616; 0.6692 0.9926 0.9950; 0.8231 0.7604 0.9962", "Zr": "0.9966 0.4930 0.9895; 0.1531 0.7641 0.9833; 0.1698 0.7624 0.5154; 0.5029 0.2456 0.9946; 0.3325 0.6707 0.2287; 0.3356 0.4911 0.4970; 0.8347 0.4073 0.2562; 0.6694 0.6704 0.2490", "N": "0.9969 0.0020 0.1868; 0.1632 0.2360 0.1842; 0.9955 0.1689 0.4351; 0.1479 0.4152 0.4489; 0.9986 0.0058 0.6848; 0.1519 0.2530 0.6844; 0.9996 0.1738 0.9364; 0.1794 0.4085 0.9382; 0.9973 0.5143 0.1924; 0.1489 0.7626 0.1950; 0.9937 0.6624 0.4491; 0.1497 0.9253 0.4333; 0.9965 0.4984 0.7038; 0.1530 0.7570 0.7177; 0.9861 0.6625 0.9287; 0.1560 0.9373 0.9343; 0.3341 0.0006 0.2105; 0.5045 0.2420 0.2023; 0.3319 0.1903 0.4385; 0.5248 0.4114 0.4362; 0.3319 0.9814 0.6868; 0.5141 0.2425 0.6815; 0.3261 0.1715 0.9394; 0.4970 0.4248 0.9455; 0.3460 0.4883 0.1944; 0.5055 0.7684 0.1790; 0.3475 0.6755 0.4362; 0.5172 0.9103 0.4366; 0.3202 0.4964 0.6889; 0.5127 0.7500 0.6875; 0.3352 0.6614 0.9756; 0.4993 0.9048 0.9277; 0.6700 0.9989 0.1997; 0.8331 0.2357 0.1817; 0.6731 0.1637 0.4401; 0.8347 0.4144 0.4572; 0.6698 0.9967 0.6858; 0.8342 0.2479 0.6894; 0.6775 0.1647 0.9246; 0.8152 0.4058 0.9374; 0.6604 0.4911 0.1810; 0.8431 0.7595 0.2017; 0.6724 0.6641 0.4501; 0.8368 0.9170 0.4424; 0.6789 0.5073 0.6918; 0.8326 0.7538 0.6906; 0.6573 0.6602 0.9394; 0.8493 0.9245 0.9292"}}, "run_times": ["one phase's search with PET-MAD, and its r²SCAN+rVV10 relaxations in our DFT code (96 atoms): 170 s on 4 vCPUs (AMD EPYC).", "one phase's search with PET-MAD, and its r²SCAN+rVV10 relaxations in our DFT code (96 atoms): 181 s on 8 vCPUs (AMD EPYC).", "one phase's r²SCAN+rVV10 relaxations in our DFT code as a clamped film, with starts and steps from PET-MAD (96 atoms): 107 s on 8 vCPUs (AMD EPYC).", "r²SCAN+rVV10 relaxations and responses to fields and strains, for 1 phase, in our DFT code (96 atoms): 1,282 s on 16 vCPUs (AMD EPYC).", "the phases relaxed again in r²SCAN, in our DFT code, with steps from PET-MAD (96 atoms): 88 s on 8 vCPUs (Intel Xeon).", "r²SCAN relaxations and responses to fields and strains, for 1 phase, in our DFT code (96 atoms): 327 s on 16 vCPUs (AMD EPYC).", "the phases relaxed again in PBEsol, in our DFT code, with steps from PET-MAD (96 atoms): 67 s on 8 vCPUs (Intel Xeon).", "PBEsol relaxations and responses to fields and strains, for 1 phase, in our DFT code (96 atoms): 239 s on 16 vCPUs (AMD EPYC).", "the phases relaxed again in LDA, in our DFT code, with steps from PET-MAD (96 atoms): 87 s on 8 vCPUs (Intel Xeon).", "LDA relaxations and responses to fields and strains, for 1 phase, in our DFT code (96 atoms): 219 s on 16 vCPUs (AMD EPYC).", "HSE06 single points in our DFT code, with a search for lower electronic states (96 atoms): 204 s on 16 vCPUs (AMD EPYC)."]}